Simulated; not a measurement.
{"series": "Guests making the same hops into vacancies of amorphous Ti₃₅Al₁₅N₅₀: hop 1, between sites of Ti", "what_changes": "the guest", "about": "These values are gathered from the members' own records, and the series may have further members that aren't given here. A pair of members is compared in the methods that have both. The methods disagree on it if two put it in opposite orders, each by more than any stated margin, and it's otherwise too close to tell if one is within that margin. Signs are counted likewise. A percentage is null where the mean size is within the margin. Agreement between methods doesn't show that they're right.", "quantities": [{"quantity": "the energy of putting the guest on that site, against both elements, in eV", "methods_and_checks": ["Plane-wave PAW DFT, on paths that a learned potential proposed, in cells of 100 to 120 atoms that learned potentials quenched. The other methods are single points on them, and PBEsol's and RPBE's are scaled to their own volumes. This sort of host hasn't been checked. In metallic glasses, changes between guests in the main method's mean activation over the host's own atom missed those in measured activation energies of diffusion by 105% of their size. Sites differ, and one guest's barriers in one host scatter by a median 60% of their mean."], "members": [{"member": "Li", "r²SCAN": 0.4, "PBEsol": 0.8, "RPBE": 0.31}, {"member": "Be", "r²SCAN": 1.06, "PBEsol": 1.29, "RPBE": 0.94}, {"member": "B", "r²SCAN": 3.33, "PBEsol": 3.18, "RPBE": 2.97}, {"member": "Na", "r²SCAN": 1.51, "PBEsol": 1.93, "RPBE": 1.52}, {"member": "Mg", "r²SCAN": 0.8, "PBEsol": 1.1, "RPBE": 0.82}, {"member": "Al", "r²SCAN": 0.97, "PBEsol": 1.2, "RPBE": 1.02}, {"member": "Si", "r²SCAN": 2.43, "PBEsol": 2.33, "RPBE": 2.31}, {"member": "P", "r²SCAN": 3.92, "PBEsol": 3.77, "RPBE": 3.73}, {"member": "K", "r²SCAN": 3.11, "PBEsol": 3.33, "RPBE": 3.21}, {"member": "V", "r²SCAN": 0.9, "PBEsol": 1.13, "RPBE": 0.96}, {"member": "Cr"}, {"member": "Mn"}, {"member": "Fe"}, {"member": "Co"}, {"member": "Ni"}, {"member": "Zn", "r²SCAN": 2.21, "PBEsol": 2.52, "RPBE": 2.14}, {"member": "Ga", "r²SCAN": 2.55, "PBEsol": 2.67, "RPBE": 2.44}, {"member": "Ge", "r²SCAN": 3.72, "PBEsol": 3.52, "RPBE": 3.45}, {"member": "Y", "r²SCAN": 0.0, "PBEsol": -0.04, "RPBE": 0.02}, {"member": "Zr", "PBEsol": 0.1}, {"member": "Nb", "r²SCAN": 1.34, "PBEsol": 1.26, "RPBE": 1.26}, {"member": "Mo", "r²SCAN": 2.36, "PBEsol": 2.27, "RPBE": 2.19}, {"member": "Ru", "r²SCAN": 2.66, "PBEsol": 2.74, "RPBE": 2.49}, {"member": "Rh", "r²SCAN": 2.13, "PBEsol": 2.39, "RPBE": 2.03}, {"member": "Pd", "note": "With no vacancy beside it, the guest slid 1.1 Å off the site.", "r²SCAN": 2.05, "PBEsol": 2.42, "RPBE": 1.94}, {"member": "Ag", "r²SCAN": 2.8, "PBEsol": 3.12, "RPBE": 2.68}, {"member": "In", "r²SCAN": 3.14, "PBEsol": 3.23, "RPBE": 3.2}, {"member": "Sn", "r²SCAN": 3.93, "PBEsol": 3.85, "RPBE": 3.76}, {"member": "Sb", "r²SCAN": 4.07, "PBEsol": 3.96, "RPBE": 3.83}, {"member": "La", "r²SCAN": 1.02, "PBEsol": 0.92, "RPBE": 0.9}, {"member": "Hf", "r²SCAN": 0.27, "PBEsol": 0.2, "RPBE": 0.29}, {"member": "Ta", "r²SCAN": 1.52, "PBEsol": 1.38, "RPBE": 1.41}, {"member": "W", "r²SCAN": 2.96, "PBEsol": 2.74, "RPBE": 2.73}, {"member": "Re", "r²SCAN": 3.28, "PBEsol": 3.18, "RPBE": 3.11}, {"member": "Ir", "r²SCAN": 2.62, "PBEsol": 2.91, "RPBE": 2.55}, {"member": "Pt", "r²SCAN": 2.25, "PBEsol": 2.61, "RPBE": 2.18}, {"member": "Au", "r²SCAN": 2.71, "PBEsol": 3.14, "RPBE": 2.59}, {"member": "Bi", "r²SCAN": 4.59, "PBEsol": 4.43, "RPBE": 4.37}]}, {"quantity": "the guest's binding to the vacancy, positive where they attract, in eV", "methods_and_checks": ["Plane-wave PAW DFT, on paths that a learned potential proposed, in cells of 100 to 120 atoms that learned potentials quenched. The other methods are single points on them, and PBEsol's and RPBE's are scaled to their own volumes. This sort of host hasn't been checked. In metallic glasses, changes between guests in the main method's mean activation over the host's own atom missed those in measured activation energies of diffusion by 105% of their size. Sites differ, and one guest's barriers in one host scatter by a median 60% of their mean."], "members": [{"member": "Li", "note": "The guest's places with and without the vacancy are 1.4 Å apart, so the difference between two sites might count as binding."}, {"member": "Be", "note": "The pair falls from its start with hardly any barrier, so that is no resting place."}, {"member": "B", "note": "Beside the vacancy the guest led to an arrangement that is lower for the host's own atom too, and that gain would count as binding."}, {"member": "Na", "note": "The guest's places with and without the vacancy are 1.4 Å apart, so the difference between two sites might count as binding."}, {"member": "Mg", "note": "The guest's places with and without the vacancy are 1.3 Å apart, so the difference between two sites might count as binding."}, {"member": "Al", "r²SCAN": -0.03, "PBEsol": -0.02, "RPBE": -0.04}, {"member": "Si", "r²SCAN": 0.07, "PBEsol": 0.1, "RPBE": 0.1}, {"member": "P", "note": "Its record lists a doubt.", "r²SCAN": -0.09, "PBEsol": 0.15, "RPBE": 0.14}, {"member": "K", "note": "The guest's places with and without the vacancy are 1.3 Å apart, so the difference between two sites might count as binding."}, {"member": "V", "r²SCAN": -0.07, "PBEsol": -0.27, "RPBE": -0.2}, {"member": "Cr"}, {"member": "Mn"}, {"member": "Fe"}, {"member": "Co"}, {"member": "Ni"}, {"member": "Zn", "note": "The guest's places with and without the vacancy are 1.7 Å apart, so the difference between two sites might count as binding."}, {"member": "Ga", "note": "The pair falls from its start with hardly any barrier, so that is no resting place."}, {"member": "Ge", "r²SCAN": 0.55, "PBEsol": 0.33, "RPBE": 0.6}, {"member": "Y", "note": "The guest's places with and without the vacancy are 1.4 Å apart, so the difference between two sites might count as binding."}, {"member": "Zr", "note": "The pair falls from its start with hardly any barrier, so that is no resting place."}, {"member": "Nb", "r²SCAN": 0.08, "RPBE": 0.1}, {"member": "Mo", "note": "Its record lists a doubt.", "r²SCAN": -0.09, "PBEsol": -0.11, "RPBE": -0.09}, {"member": "Ru", "r²SCAN": -0.41, "PBEsol": -0.57}, {"member": "Rh", "r²SCAN": -0.53, "PBEsol": -0.64, "RPBE": -0.49}, {"member": "Pd", "note": "Its record lists a doubt.", "r²SCAN": -0.23, "PBEsol": -0.26, "RPBE": -0.21}, {"member": "Ag", "note": "The guest's places with and without the vacancy are 2.0 Å apart, so the difference between two sites would count as binding."}, {"member": "In", "note": "The guest's places with and without the vacancy are 1.2 Å apart, so the difference between two sites might count as binding."}, {"member": "Sn", "note": "The guest's places with and without the vacancy are 1.2 Å apart, so the difference between two sites might count as binding."}, {"member": "Sb", "note": "Its record lists a doubt.", "r²SCAN": 0.31, "PBEsol": 0.33, "RPBE": 0.42}, {"member": "La", "note": "The guest's places with and without the vacancy are 1.4 Å apart, so the difference between two sites might count as binding."}, {"member": "Hf", "note": "The pair falls from its start with hardly any barrier, so that is no resting place."}, {"member": "Ta", "note": "Its record lists a doubt.", "r²SCAN": 0.06, "PBEsol": 0.12, "RPBE": 0.09}, {"member": "W", "r²SCAN": -0.09, "PBEsol": -0.04, "RPBE": -0.04}, {"member": "Re", "r²SCAN": -0.26, "PBEsol": -0.34, "RPBE": -0.25}, {"member": "Ir", "r²SCAN": -0.67, "PBEsol": -0.8, "RPBE": -0.61}, {"member": "Pt", "note": "Its record lists a doubt.", "r²SCAN": -0.22, "PBEsol": -0.32, "RPBE": -0.19}, {"member": "Au", "note": "Its record lists a doubt.", "r²SCAN": -0.23, "PBEsol": -0.11, "RPBE": -0.19}, {"member": "Bi", "note": "The guest's places with and without the vacancy are 1.0 Å apart, so the difference between two sites might count as binding."}]}, {"quantity": "the hop's barrier, in eV", "methods_and_checks": ["Plane-wave PAW DFT, on paths that a learned potential proposed, in cells of 100 to 120 atoms that learned potentials quenched. The other methods are single points on them, and PBEsol's and RPBE's are scaled to their own volumes. This sort of host hasn't been checked. In metallic glasses, changes between guests in the main method's mean activation over the host's own atom missed those in measured activation energies of diffusion by 105% of their size. Sites differ, and one guest's barriers in one host scatter by a median 60% of their mean."], "members": [{"member": "Li", "note": "From both sites the guest relaxed to within 1 Å of one place, so it makes no hop between them."}, {"member": "Be", "note": "The guest hardly rests at its start, as its path rises by under 0.05 eV, on the band or in the single points."}, {"member": "B", "note": "Its record lists a doubt.", "r²SCAN": 0.15, "PBEsol": 0.25, "RPBE": 0.16}, {"member": "Na", "note": "From both sites the guest relaxed to within 1 Å of one place, so it makes no hop between them."}, {"member": "Mg", "note": "Its record lists a doubt.", "r²SCAN": 0.21, "PBEsol": 0.16, "RPBE": 0.16}, {"member": "Al", "PBEsol": 0.16, "RPBE": 0.15}, {"member": "Si", "r²SCAN": 0.67, "PBEsol": 0.6, "RPBE": 0.6}, {"member": "P", "note": "Its record lists a doubt.", "r²SCAN": 0.37, "PBEsol": 0.41, "RPBE": 0.31}, {"member": "K", "note": "From both sites the guest relaxed to within 1 Å of one place, so it makes no hop between them."}, {"member": "Ti", "r²SCAN": 0.31, "PBEsol": 0.4, "RPBE": 0.37}, {"member": "V", "r²SCAN": 0.27, "PBEsol": 0.63, "RPBE": 0.45}, {"member": "Cr"}, {"member": "Mn"}, {"member": "Fe"}, {"member": "Co"}, {"member": "Ni"}, {"member": "Zn", "note": "Its record lists a doubt.", "r²SCAN": 0.07, "PBEsol": 0.18}, {"member": "Ga", "note": "The guest hardly rests at its start, as its path rises by under 0.05 eV, on the band or in the single points."}, {"member": "Ge", "r²SCAN": 0.07, "PBEsol": -0.04, "RPBE": 0.01}, {"member": "Y", "note": "From both sites the guest relaxed to within 1 Å of one place, so it makes no hop between them."}, {"member": "Zr", "note": "The guest hardly rests at its start, as its path rises by under 0.05 eV, on the band or in the single points."}, {"member": "Nb", "r²SCAN": 0.47, "PBEsol": 0.62, "RPBE": 0.59}, {"member": "Mo", "note": "Its record lists a doubt.", "r²SCAN": 0.76, "PBEsol": 1.02, "RPBE": 0.89}, {"member": "Ru", "r²SCAN": 0.7, "PBEsol": 0.89, "RPBE": 0.76}, {"member": "Rh", "r²SCAN": 0.61, "PBEsol": 0.54, "RPBE": 0.59}, {"member": "Pd", "note": "Its record lists a doubt.", "r²SCAN": 0.23, "PBEsol": 0.23, "RPBE": 0.23}, {"member": "Ag", "note": "From both sites the guest relaxed to within 1 Å of one place, so it makes no hop between them."}, {"member": "In", "note": "From both sites the guest relaxed to within 1 Å of one place, so it makes no hop between them."}, {"member": "Sn", "note": "Its record lists a doubt.", "r²SCAN": 0.85, "PBEsol": 0.89, "RPBE": 0.78}, {"member": "Sb", "note": "Its record lists a doubt."}, {"member": "La", "note": "From both sites the guest relaxed to within 1 Å of one place, so it makes no hop between them."}, {"member": "Hf", "note": "The guest hardly rests at its start, as its path rises by under 0.05 eV, on the band or in the single points."}, {"member": "Ta", "note": "Its record lists a doubt.", "r²SCAN": 0.25, "PBEsol": 0.34, "RPBE": 0.24}, {"member": "W", "r²SCAN": 0.32, "PBEsol": 0.33, "RPBE": 0.32}, {"member": "Re", "r²SCAN": 1.09, "PBEsol": 1.25, "RPBE": 1.16}, {"member": "Ir", "r²SCAN": 0.65, "PBEsol": 0.68, "RPBE": 0.6}, {"member": "Pt", "note": "Its record lists a doubt.", "r²SCAN": 0.63, "PBEsol": 0.54, "RPBE": 0.6}, {"member": "Au", "note": "Its record lists a doubt.", "r²SCAN": 0.25, "RPBE": 0.23}, {"member": "Bi", "note": "From both sites the guest relaxed to within 1 Å of one place, so it makes no hop between them."}]}, {"quantity": "the energy of forming the vacancy beside the guest and making the hop, over that for the host's own atom, in eV", "methods_and_checks": ["Plane-wave PAW DFT, on paths that a learned potential proposed, in cells of 100 to 120 atoms that learned potentials quenched. The other methods are single points on them, and PBEsol's and RPBE's are scaled to their own volumes. This sort of host hasn't been checked. In metallic glasses, changes between guests in the main method's mean activation over the host's own atom missed those in measured activation energies of diffusion by 105% of their size. Sites differ, and one guest's barriers in one host scatter by a median 60% of their mean."], "members": [{"member": "Li", "note": "From both sites the guest relaxed to within 1 Å of one place, so it makes no hop between them."}, {"member": "Be", "note": "The guest hardly rests at its start, as its path rises by under 0.05 eV, on the band or in the single points."}, {"member": "B", "note": "Beside the vacancy the guest led to an arrangement that is lower for the host's own atom too, and that gain would count as binding."}, {"member": "Na", "note": "From both sites the guest relaxed to within 1 Å of one place, so it makes no hop between them."}, {"member": "Mg", "note": "The guest's places with and without the vacancy are 1.3 Å apart, so the difference between two sites might count as binding."}, {"member": "Al", "r²SCAN": -0.11, "PBEsol": -0.22, "RPBE": -0.18}, {"member": "Si", "r²SCAN": 0.3, "PBEsol": 0.1, "RPBE": 0.14}, {"member": "P", "note": "Its record lists a doubt.", "r²SCAN": 0.15, "PBEsol": -0.14, "RPBE": -0.2}, {"member": "K", "note": "From both sites the guest relaxed to within 1 Å of one place, so it makes no hop between them."}, {"member": "V", "r²SCAN": 0.02, "PBEsol": 0.49, "RPBE": 0.28}, {"member": "Cr"}, {"member": "Mn"}, {"member": "Fe"}, {"member": "Co"}, {"member": "Ni"}, {"member": "Zn", "note": "The guest's places with and without the vacancy are 1.7 Å apart, so the difference between two sites might count as binding."}, {"member": "Ga", "note": "The guest hardly rests at its start, as its path rises by under 0.05 eV, on the band or in the single points."}, {"member": "Ge", "r²SCAN": -0.8, "PBEsol": -0.76, "RPBE": -0.96}, {"member": "Y", "note": "From both sites the guest relaxed to within 1 Å of one place, so it makes no hop between them."}, {"member": "Zr", "note": "The guest hardly rests at its start, as its path rises by under 0.05 eV, on the band or in the single points."}, {"member": "Nb", "r²SCAN": 0.07, "PBEsol": 0.09, "RPBE": 0.12}, {"member": "Mo", "note": "Its record lists a doubt.", "r²SCAN": 0.54, "PBEsol": 0.73, "RPBE": 0.61}, {"member": "Ru", "r²SCAN": 0.79, "PBEsol": 1.06, "RPBE": 0.82}, {"member": "Rh", "r²SCAN": 0.83, "PBEsol": 0.78, "RPBE": 0.71}, {"member": "Pd", "note": "Its record lists a doubt.", "r²SCAN": 0.15, "PBEsol": 0.09, "RPBE": 0.07}, {"member": "Ag", "note": "From both sites the guest relaxed to within 1 Å of one place, so it makes no hop between them."}, {"member": "In", "note": "From both sites the guest relaxed to within 1 Å of one place, so it makes no hop between them."}, {"member": "Sn", "note": "The guest's places with and without the vacancy are 1.2 Å apart, so the difference between two sites might count as binding."}, {"member": "Sb", "note": "Its record lists a doubt.", "r²SCAN": -0.48, "PBEsol": -0.68, "RPBE": -0.62}, {"member": "La", "note": "From both sites the guest relaxed to within 1 Å of one place, so it makes no hop between them."}, {"member": "Hf", "note": "The guest hardly rests at its start, as its path rises by under 0.05 eV, on the band or in the single points."}, {"member": "Ta", "note": "Its record lists a doubt.", "PBEsol": -0.18, "RPBE": -0.22}, {"member": "W", "r²SCAN": 0.1, "PBEsol": -0.02, "RPBE": -0.01}, {"member": "Re", "r²SCAN": 1.04, "PBEsol": 1.19, "RPBE": 1.04}, {"member": "Ir", "r²SCAN": 1.0, "PBEsol": 1.08, "RPBE": 0.85}, {"member": "Pt", "note": "Its record lists a doubt.", "r²SCAN": 0.55, "PBEsol": 0.46, "RPBE": 0.42}, {"member": "Au", "note": "Its record lists a doubt.", "PBEsol": -0.11}, {"member": "Bi", "note": "From both sites the guest relaxed to within 1 Å of one place, so it makes no hop between them."}]}]}